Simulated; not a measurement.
{"formula": "BaCuSi2P3", "space_group": "P2_1/m", "property": "large polarons", "method": {"name": "r²SCAN, by Fröhlich's model and Feynman's solution of it, from the band masses, the Born charges and the vibrations at Γ", "program": "dft", "known_error": "In our tests on six simple semiconductors and halides, the electrons' coupling lay within 20% of the value that follows from measurements in five (listed by Devreese, arXiv:cond-mat/0004497) and was half of it in CuCl (whose measured phonon we took from memory), and holes, edges of d or f bands and compounds of Pb, Bi or Po weren't tested."}, "notes": ["Masses are in electron masses, at the polar phonons' energy from each band edge, and α is the Fröhlich coupling. The model leaves out short-range forces, which can trap a carrier whatever its α.", "Here k is in the reciprocal vectors of the cell that is given."], "caution": "Some of these results are doubtful; see the notes after them.", "values": {"electron_frohlich_coupling": 0.78, "electron_polaron_binding_meV": 17, "electron_polaron_mass_m_e": 0.46, "hole_frohlich_coupling": 0.884, "hole_polaron_binding_meV": 20, "hole_polaron_mass_m_e": 0.69, "mean_longitudinal_polar_phonon_meV": 22}, "structure": {"cell": {"a": 4.56, "b": 10.198, "c": 6.97, "beta": 109.24}, "sites": [["Ba", "2e", 0.2207, 0.25, 0.0088], ["Cu", "2e", 0.4138, 0.25, 0.5973], ["Si", "4f", 0.231, 0.559, 0.5274], ["P", "2e", 0.9147, 0.25, 0.3685], ["P", "4f", 0.3785, 0.5539, 0.2467]], "relaxed_in": "r²SCAN", "starting_structure": "a calculated one from the Open Quantum Materials Database"}, "ground_state": {"method": "r²SCAN", "program": "dft", "energy_above_hull_meV_per_atom": 9, "magnetic_order": "none"}, "notes_on_the_results": {"notes": ["ε∞ is 9.54 and ε₀ is 15.4, and 1/ε∞ − 1/ε₀, as a mean over directions, is 0.0406. The longitudinal polar modes that screen most lie between 10 and 61 meV. One mean stands for them only roughly.", "Electrons, at the zone-boundary point k = (0, 0, 0.5): the conductivity mass is 0.39, and α uses ⟨√m⟩² = 0.48. Summed over the polar modes, α is 0.78, and with a mean phonon of 22 meV the length √(ħ/2mω) is 19.2 Å. The polaron is bound by 17.0 meV, and its mass is 0.46. With the band's anisotropy, the coupling is taken to add to the polaron's mass as α = 0.96 would in a round band. By direction and band, the masses run from about 0.22 to 2.5 or more, so one mass stands for them only roughly.", "Holes, at the zone-boundary point k = (0.5, 0, 0): the conductivity mass is 0.57, and α uses ⟨√m⟩² = 0.67. Summed over the polar modes, α is 0.88, and with a mean phonon of 22 meV the length √(ħ/2mω) is 16.2 Å. The polaron is bound by 19.6 meV, and its mass is 0.69. With the band's anisotropy, the coupling is taken to add to the polaron's mass as α = 1.05 would in a round band. By direction and band, the masses run from about 0.37 to 2.6 or more, so one mass stands for them only roughly.", "With so narrow a calculated gap, ε∞ and a light band's mass can be far off, and the polarons' values with them.", "The remaining notes are on the crystal's structure and ground state.", "At its size, the gap in r²SCAN is typically 20 to 40% too narrow, by our tests, and can be under half the real one."]}, "run_times": {"this_property": ["r²SCAN DFPT Γ-point phonons, permittivity and Born charges with their ground state (14 atoms, 90 k-points, 90-point k-mesh for the density and further k-points of its own for the field's response): 2.5 min on 16 vCPUs (AMD EPYC).", "r²SCAN single point with band energies, 2 runs (14 atoms, 90 k-points, bands at 105 k-points): 11 to 15 s each on 16 vCPUs (AMD EPYC).", "Together these used 47 vCPU-minutes."]}}